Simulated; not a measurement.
{"material": "amorphous Si₇₁Al₂₉ oxide", "family": "silicate glasses and oxynitrides", "design": {"base": "Si", "second": "Al", "second_percent": 29, "third": null, "third_percent": 0, "fourth": null, "fourth_percent": 0, "nitrogen": 0}, "nominal_atomic_percent": {"Al": 10.16, "O": 64.97, "Si": 24.87}, "method": "One cell of this glass, which learned potentials quenched from the melt and DFT then relaxed. One cell's values scatter about the glass's. Springs kept the hot anions from pairing. So fast a quench leaves more disorder than a real glass has, and the composition may really crystallise or unmix. VASP then calculated the cells in r²SCAN+rVV10 at one k-point, without spin. A cell counts as relaxed if no force is over 0.15 eV/Å. A learned potential proposes how the ions follow a strain or a field, and directions in which it slides are pinned. That can leave one cell's modulus a fifth too high. The moduli are Voigt's averages, an upper bound. Neighbours are counted within 1.32 times the cation's usual distance to its three nearest anions, and their means are over the cations. The mean bond length averages each kind of bond's median. The formation energy is from the elements' crystals and molecules, whose runs had their own cutoff and k-meshes, with no correction. The electrons' responses are plain r²SCAN's. The spectrum is of independent electrons on a finer mesh, with the empty bands raised by HSE06's shift. Tauc's line is fitted where α is 30,000 to 200,000 per cm, and no gap is given where it ends well below the cells' lowest transitions. The index is at 633 nm, from ε∞ in a finite field, with that spectrum's dispersion.", "check_against_measurements": {"summary": "Against measurements on dense films and bulk glasses of oxides and oxynitrides, this method's mean error, and its root-mean-square error in a change, were: density 1% low and 5% (45 cases); Young's modulus 18% low and 21% (29 cases); index 1% high and 3% (34 cases); dielectric constant κ 3% low and 37% (76 cases); Tauc gap 13% low and 23% (31 cases, and 1 with no value). Over amorphous materials of all sorts, they were 1% high and 2% for 50 bond lengths, and 1% high and 13% for 53 coordination numbers. No formation energy or thermal conductivity was compared.", "properties": {"density": {"bar": "met", "least_change_taken_as_resolved": "12%"}, "Young's modulus": {"bar": "missed, with an error in a change of 21% (23% among films), against a bar of 11% and 64% for predicting no change", "least_change_taken_as_resolved": "26%"}, "refractive index": {"bar": "missed, with an error in a change of 4.1% among films, against a bar of 3.5% and 19% for predicting no change", "least_change_taken_as_resolved": "7%"}, "dielectric constant κ": {"bar": "missed, with an error in a change of 37% (45% among films), against a bar of 15% and 90% for predicting no change", "least_change_taken_as_resolved": "57%"}, "Tauc gap": {"bar": "missed, with an error in a change of 23%, against a bar of 9% and 39% for predicting no change", "least_change_taken_as_resolved": "26%"}, "mean bond length": {"bar": "missed, with an error in a change of 2.7% among films, against a bar of 2% and 22% for predicting no change", "least_change_taken_as_resolved": "4%"}, "mean coordination number": {"bar": "missed, with an error in a change of 13% (15% among films), against a bar of 10% and 69% for predicting no change", "least_change_taken_as_resolved": "17%"}}}, "atoms_in_the_cell": {"Al": 10, "O": 65, "Si": 25}, "density_g_per_cm3": 2.297, "youngs_modulus_gpa": 68.323, "mean_coordination": 4.086, "mean_bond_length_angstrom": 1.67, "formation_energy_ev_per_atom": -3.01, "bulk_modulus_gpa": 47.332, "shear_modulus_gpa": 27.125, "failures": [], "structure_from_the_learned_potential": {"cubic_cell_side_angstrom": 11.317, "positions_angstrom": {"Al": [[6.131, 6.205, 7.522], [6.563, 1.154, 9.495], [0.423, 5.335, 0.636], [9.97, 4.379, 10.036], [4.965, 5.101, 2.118], [10.619, 1.224, 5.222], [6.439, 6.02, 0.323], [3.369, 2.262, 7.511], [8.78, 5.351, 7.726], [0.261, 3.625, 3.453]], "O": [[2.992, 1.386, 3.407], [9.691, 0.862, 3.457], [3.147, 2.502, 5.823], [1.984, 9.368, 0.274], [2.083, 3.848, 3.869], [1.098, 6.847, 0.296], [9.668, 3.82, 8.286], [4.635, 9.166, 0.598], [3.65, 10.592, 9.949], [7.529, 2.147, 8.07], [0.754, 5.093, 2.358], [4.113, 9.443, 7.551], [9.901, 1.487, 9.225], [10.032, 5.041, 0.58], [3.103, 3.48, 10.738], [8.755, 3.008, 2.06], [2.982, 8.811, 5.161], [9.006, 8.583, 9.705], [7.55, 5.224, 1.362], [9.345, 5.975, 9.36], [9.795, 9.471, 3.487], [5.834, 5.931, 5.852], [4.398, 2.509, 1.482], [3.336, 0.578, 7.729], [3.378, 0.092, 1.146], [9.839, 1.048, 0.681], [7.495, 10.732, 4.353], [0.874, 8.468, 3.48], [11.132, 10.982, 5.603], [5.398, 0.437, 2.825], [5.861, 9.134, 2.915], [0.533, 4.246, 10.403], [0.353, 8.431, 9.686], [9.498, 5.78, 6.266], [0.691, 2.134, 4.66], [2.739, 7.263, 7.256], [10.343, 9.865, 7.882], [2.908, 7.733, 9.863], [5.545, 2.231, 10.421], [3.284, 5.288, 1.952], [5.291, 4.61, 0.37], [5.466, 4.532, 3.62], [8.571, 3.531, 10.752], [10.359, 10.585, 10.421], [2.005, 2.898, 8.426], [7.075, 4.663, 7.903], [10.263, 4.241, 4.308], [7.846, 0.436, 10.375], [6.689, 3.405, 5.703], [5.771, 11.259, 8.593], [7.872, 5.333, 4.261], [7.659, 7.044, 7.919], [2.288, 6.428, 4.19], [10.026, 6.848, 3.87], [3.409, 8.201, 2.673], [7.852, 10.753, 2.034], [0.01, 2.521, 2.159], [4.842, 6.403, 8.615], [1.492, 9.603, 7.14], [5.465, 6.838, 1.617], [4.999, 2.939, 7.782], [7.072, 7.02, 10.469], [2.41, 5.38, 9.019], [9.652, 1.862, 6.491], [10.863, 8.439, 5.739]], "Si": [[8.649, 4.171, 0.925], [2.378, 8.032, 3.898], [8.245, 7.233, 9.432], [9.25, 2.258, 7.972], [2.215, 5.282, 3.084], [6.465, 3.246, 7.3], [1.562, 8.071, 10.705], [6.504, 10.609, 3.011], [2.016, 3.945, 9.605], [4.245, 10.82, 8.443], [3.272, 6.686, 8.677], [9.42, 5.552, 4.691], [2.846, 8.806, 6.784], [10.388, 9.356, 9.409], [3.402, 10.141, 0.127], [9.414, 0.571, 10.512], [4.839, 8.329, 1.953], [2.333, 2.33, 4.528], [9.897, 1.859, 2.031], [6.452, 4.822, 4.849], [4.591, 3.142, 11.289], [11.3, 9.749, 6.594], [8.821, 10.716, 3.363], [4.042, 1.098, 2.206], [10.708, 8.281, 4.142]]}}, "structure_relaxed_by_dft": {"cubic_cell_side_angstrom": 11.329, "positions_angstrom": {"Al": [[6.141, 6.22, 7.523], [6.569, 1.165, 9.493], [0.418, 5.346, 0.641], [9.98, 4.388, 10.054], [4.976, 5.101, 2.118], [10.618, 1.239, 5.218], [6.447, 6.035, 0.33], [3.366, 2.271, 7.525], [8.783, 5.359, 7.744], [0.27, 3.621, 3.448]], "O": [[3.009, 1.396, 3.407], [9.706, 0.865, 3.455], [3.137, 2.506, 5.837], [2.0, 9.38, 0.284], [2.086, 3.845, 3.871], [1.095, 6.854, 0.295], [9.664, 3.826, 8.306], [4.65, 9.168, 0.607], [3.674, 10.595, 9.965], [7.53, 2.156, 8.08], [0.761, 5.089, 2.356], [4.105, 9.465, 7.555], [9.901, 1.483, 9.229], [10.043, 5.041, 0.584], [3.106, 3.486, 10.762], [8.762, 3.013, 2.071], [2.979, 8.811, 5.171], [9.033, 8.582, 9.721], [7.555, 5.232, 1.365], [9.349, 5.978, 9.377], [9.812, 9.477, 3.488], [5.864, 5.931, 5.852], [4.425, 2.514, 1.482], [3.33, 0.591, 7.763], [3.402, 0.094, 1.148], [9.829, 1.056, 0.678], [7.518, 10.753, 4.366], [0.878, 8.462, 3.482], [11.105, 11.005, 5.612], [5.415, 0.436, 2.833], [5.876, 9.142, 2.931], [0.534, 4.256, 10.42], [0.367, 8.457, 9.7], [9.496, 5.767, 6.274], [0.692, 2.124, 4.649], [2.711, 7.284, 7.279], [10.347, 9.874, 7.895], [2.916, 7.74, 9.883], [5.546, 2.24, 10.415], [3.294, 5.282, 1.952], [5.3, 4.623, 0.363], [5.475, 4.526, 3.621], [8.58, 3.536, 10.768], [10.364, 10.602, 10.433], [2.009, 2.908, 8.443], [7.074, 4.671, 7.912], [10.294, 4.241, 4.315], [7.842, 0.436, 10.379], [6.706, 3.405, 5.711], [5.777, 11.288, 8.577], [7.895, 5.315, 4.25], [7.672, 7.046, 7.93], [2.297, 6.423, 4.193], [10.039, 6.851, 3.884], [3.422, 8.207, 2.684], [7.867, 10.752, 2.036], [0.006, 2.528, 2.147], [4.839, 6.417, 8.601], [1.486, 9.639, 7.134], [5.47, 6.84, 1.627], [4.994, 2.953, 7.783], [7.072, 7.027, 10.478], [2.419, 5.386, 9.042], [9.658, 1.884, 6.492], [10.879, 8.454, 5.744]], "Si": [[8.656, 4.177, 0.932], [2.384, 8.03, 3.903], [8.253, 7.243, 9.448], [9.254, 2.265, 7.98], [2.224, 5.278, 3.083], [6.467, 3.252, 7.306], [1.569, 8.086, 10.726], [6.522, 10.62, 3.026], [2.02, 3.952, 9.628], [4.249, 10.837, 8.455], [3.268, 6.698, 8.689], [9.437, 5.547, 4.695], [2.835, 8.825, 6.794], [10.407, 9.371, 9.423], [3.422, 10.151, 0.134], [9.412, 0.571, 10.522], [4.854, 8.336, 1.966], [2.336, 2.329, 4.532], [9.905, 1.862, 2.029], [6.471, 4.818, 4.844], [4.602, 3.151, 11.301], [11.3, 9.773, 6.6], [8.84, 10.727, 3.368], [4.062, 1.103, 2.21], [10.723, 8.286, 4.145]]}}, "run_times": ["melt and quench on the learned potential PET-MAD-S 1.6, 3 runs (100 atoms): 3,756 to 4,648 s each on 4 vCPUs (Intel Xeon).", "r²SCAN+rVV10 relaxation in VASP, 6 runs (97 to 100 atoms): 275 to 786 s each on 16 vCPUs (AMD EPYC, Intel Xeon).", "r²SCAN response to a field in VASP, 4 runs (97 to 100 atoms): 789 to 2,468 s each on 16 vCPUs (AMD EPYC, Intel Xeon).", "r²SCAN response to a field in VASP (again, by damped steps, as the Born charges had missed their sum rule) (100 atoms): 1,087 s on 16 vCPUs (Intel Xeon).", "r²SCAN+rVV10 force constants in VASP, 4 runs (97 to 100 atoms): 350 to 526 s each on 16 vCPUs (AMD EPYC, Intel Xeon).", "r²SCAN+rVV10 elastic constants in VASP, 6 runs (97 to 100 atoms): 582 to 709 s each on 16 vCPUs (AMD EPYC, Intel Xeon).", "HSE06 levels in VASP, 4 runs (97 to 100 atoms): 104 to 177 s each on 16 vCPUs (AMD EPYC, Intel Xeon).", "r²SCAN optical spectrum in VASP, 4 runs (97 to 100 atoms): 331 to 830 s each on 16 vCPUs (AMD EPYC, Intel Xeon).", "melt and quench on the learned potential PET-MAD-S 1.6 (with VASP's single points, to correct its pressure), 3 runs (97 to 100 atoms): 5,642 to 8,806 s each on 4 vCPUs (AMD EPYC)."]}